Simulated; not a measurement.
{"title": "Diffusion of Ca through Ni₃Si, by Ni vacancies", "series": ["Ca in silicides, on a metal's site", "Guests in Ni₃Si, on the Ni site"], "method": "Plane-wave PAW DFT in our DFT code, in a neutral periodic cell of the ideal crystal, of fixed size, at 0 K, with no zero-point energy or spin–orbit coupling. The learned potential PET-MAD-S 1.6 proposed starting structures, and gives none of the values. r²SCAN relaxed them with quicker settings: a 2×2×2 k-mesh, a smearing of 0.2 eV, coarser grids, larger cores for a host's late metals, and plane waves that fade out around 390 eV. r²SCAN's energies are single points at those structures, on a 7×7×7 mesh (interpolated from a coarser one) with that cutoff at 510 eV and a search for lower electronic and magnetic states, and are extrapolated from a smearing of 0.1 eV to none. PBEsol, RPBE and optB86b-vdW gave single points on the coarse mesh, with spin only where r²SCAN has moments and with those structures stretched to each one's own lattice, and take r²SCAN's correction for the mesh.", "search": "The potential found 7 forms and tried 33 paths between them. r²SCAN then made 12 relaxations, screened the saddles that could matter by single points, and made 5 climbing-image elastic bands, from bent starts. No saddle's vibrations were calculated. The search allows one vacancy, within 4.5 Å of the guest, and at most one host atom on a wrong site, so it leaves out clusters of vacancies. This is diffusion through the perfect lattice, while in a real film grain boundaries are often much faster.", "definitions": "The migration barrier is the highest saddle of the lowest path found on which the guest can travel without end, over the defect's lowest form. The pair has to travel as a whole, so the vacancy must also get round the guest, or leave it and come back. A binding energy is positive where the two attract. The activation energies are the highest saddle over the lone guest on its site, with and without the cost of making the vacancy, and hold at low temperature while few guests are paired. But where a vacancy costs less than the binding energy, most guests on these sites are paired in equilibrium, so the one with equilibrium vacancies counts from the pair, and equals the migration barrier. Clusters aren't allowed for. A guest that prefers another sort of site has to pay that difference too. A removed host atom goes to a reservoir at either of two limits. Each is where the host meets that pure element (face-centred cubic Ni; diamond-cubic Si) or, if that comes first, where the other element's vacancies cost nothing. Each method has its own limits, which are named as in r²SCAN. These are outer bounds, which ignore antisites, the host's other compounds and any that the guest would form. A relaxation volume is by how much the defect would swell a free crystal, and directions are on the conventional cell's three axes.", "known_errors": "Against measurements, the main method's activation energies with equilibrium vacancies, taken at a pure element's chemical potential or midway between the two and not at these records' narrower limits, were 51% off on average (2.25 eV, and at worst 101% too high, for Mo in MoSi₂) for 10 cases in TiC, ZrC, NbC, NiAl, MoSi₂, TiSi₂, CoSi₂ and TiN, and 9 were too high. That misses our mark for the values. The other functionals erred alike. The cell's size and the search's limits explain a part. The rest, which wasn't tested, is probably that real samples are off stoichiometry, and diffuse by clusters of defects or along boundaries. So diffusion in a real film may be many decades faster. The barrier wasn't checked apart from the other terms. In tests, a final mesh 1.6 times as dense moved 9 barriers by 0.01 eV on average (0.4% of their size, and 0.03 eV at most), and 21 vacancies' formation energies by 0.03 eV on average (1.4% of their size, and 0.13 eV at most). Cells of twice the size moved 14 barriers by 0.09 eV on average (3.0% of their size, and 0.39 eV at most), and 12 vacancies' formation energies by 0.07 eV on average (2.3% of their size, and 0.29 eV at most). VASP in our DFT code's place moved 7 barriers by 0.01 eV on average (0.3% of their size, and 0.02 eV at most), and 4 vacancies' formation energies by 0.01 eV on average (0.3% of their size, and 0.02 eV at most). The search can miss a lower path or form. Of 53 routes that a test searched again, twice as hard and with other potentials, 4 ended with a saddle or a resting form over 0.1 eV lower, and 2 with one that much higher, by up to 23% of the barrier. Binding energies are less sure in proportion. The denser mesh moved 7 of them by 0.03 eV on average (9% of their size, and 0.06 eV at most), and the larger cells moved 10 by 0.04 eV (10%, and 0.14 eV at most).", "doubts": ["Some of these results are doubtful; see the notes after them."], "host": {"name": "Ni₃Si", "structure": "Cu₃Au type", "space_group": "Pm-3m (221)", "r²SCAN lattice constants, Å": [3.464, 3.464, 3.464], "r²SCAN bulk modulus, GPa": 240, "supercell": "108 sites, at least 10.39 Å from their images", "formation energy, eV per atom": {"r²SCAN": -0.43, "PBEsol": -0.53, "RPBE": -0.43, "optB86b-vdW": -0.45}, "r²SCAN mean Bader charges, e": {"Ni": -0.16, "Si": 0.47}, "r²SCAN chemical potentials, in eV from the pure elements'": {"Ni-rich": {"Ni": 0.0, "Si": -1.74}, "Si-rich": {"Ni": -0.58, "Si": 0.0}}}, "values": {"migration barrier, eV": {"r²SCAN": 2.19, "PBEsol": 2.01, "RPBE": 1.77, "optB86b-vdW": 1.83}, "vacancy's formation energy, eV": {"against pure Ni": {"r²SCAN": 1.57, "PBEsol": 1.7, "RPBE": 1.43, "optB86b-vdW": 1.56}, "Ni-rich": {"r²SCAN": 1.57, "PBEsol": 1.7, "RPBE": 1.43, "optB86b-vdW": 1.56}, "Si-rich": {"r²SCAN": 0.99, "PBEsol": 1.0, "RPBE": 0.86, "optB86b-vdW": 0.96}}, "activation energy with equilibrium vacancies, eV": {"Ni-rich": {"r²SCAN": 2.25, "PBEsol": 2.36, "RPBE": 1.99, "optB86b-vdW": 2.14}, "Si-rich": {"r²SCAN": 2.19, "PBEsol": 2.01, "RPBE": 1.77, "optB86b-vdW": 1.83}}, "binding energy of the lowest pair, eV": {"PBEsol": 1.35, "RPBE": 1.21, "optB86b-vdW": 1.24}, "activation energy at a fixed concentration of vacancies, eV": {"PBEsol": 0.66, "RPBE": 0.56, "optB86b-vdW": 0.59}, "r²SCAN binding energy of a pair 4.24 Å apart, partly with the quicker settings, eV": 0.04, "the path's highest hop that moves the guest": {"in which": "an atom of Ni moves 2.38 Å and the guest moves 1.3 Å", "its top over the lowest pair, eV": {"r²SCAN": 2.19, "PBEsol": 2.01, "RPBE": 1.77, "optB86b-vdW": 1.83}}, "directions": "That barrier is for travel in all three dimensions."}, "rates": {"about": "Each is log₁₀ of a rate in s⁻¹, as ν exp(−E/kT) with that functional's energy. ν is 5 THz, the frequency in a sine-shaped well of the limiting hop's r²SCAN height, length and mass. That leaves out the entropy and the number of equivalent hops, which can add two or more decades, and an error of 0.1 eV is 0.75 decades at 400 °C.", "one pair's passages over the highest saddle": {"100 °C": {"r²SCAN": -16.9, "PBEsol": -14.4, "RPBE": -11.2, "optB86b-vdW": -12.0}, "400 °C": {"r²SCAN": -3.7, "PBEsol": -2.3, "RPBE": -0.6, "optB86b-vdW": -1.0}, "800 °C": {"r²SCAN": 2.4, "PBEsol": 3.3, "RPBE": 4.4, "optB86b-vdW": 4.1}}}, "the lowest form, in r²SCAN": {"form": "The guest lies off the sites, 0.83 Å from the nearest. Empty or shared sites: Si (0.8 Å from the guest), Ni (1.6 Å from the guest). An atom of Si (3.1 Å from the guest) stands on a site of Ni.", "guest's nearest atoms' distances, Å": {"Ni": [2.44, 2.44, 2.44, 2.44, 2.67, 2.67, 2.92, 2.92, 2.92, 2.92], "Si": [2.96, 2.96, 3.1]}, "guest's Bader charge, e": 1.18, "guest's Bader volume, Å³": 10.6, "guest's moment, μB": 0.0, "relaxation volume, Å³": 8.8, "atoms around the guest (x y z from it, Å)": "Ni -1.28 -0.65 1.97; Ni 0.65 1.28 1.97; Ni 0.65 1.28 -1.97; Ni -1.28 -0.65 -1.97; Ni -1.28 -2.35 0.00; Ni 2.35 1.28 0.00; Ni 2.33 -0.56 1.68; Ni 0.56 -2.33 1.68; Ni 0.56 -2.33 -1.68; Ni 2.33 -0.56 -1.68; Si 0.62 2.90 0.00; Si -2.90 -0.62 0.00; Si 2.19 -2.19 0.00; Ni -2.84 1.13 1.66; Ni -1.13 2.84 1.66; Ni -1.13 2.84 -1.66; Ni -2.84 1.13 -1.66"}, "the highest saddle, in r²SCAN": {"on a hop in which": "an atom of Ni moves 2.38 Å and the guest moves 1.3 Å", "guest's nearest atoms' distances, Å": {"Ni": [2.5, 2.5, 2.52, 2.54, 2.56, 2.62, 2.62, 2.65], "Si": [2.7, 2.7, 2.72, 2.72]}, "guest's Bader charge, e": 1.11, "guest's Bader volume, Å³": 9.8, "guest's moment, μB": 0.0, "relaxation volume, Å³": 12.9, "atoms around the guest (x y z from it, Å)": "Ni -1.81 -0.03 1.73; Ni 1.81 -0.02 1.73; Ni 0.00 1.81 1.75; Ni 0.00 -2.41 0.80; Ni 0.00 -1.83 -1.79; Ni -1.77 0.01 -1.94; Ni 1.77 0.01 -1.94; Ni 0.00 1.79 -1.95; Si -1.89 1.92 -0.15; Si 1.90 1.92 -0.15; Si -1.97 -1.86 -0.19; Si 1.97 -1.87 -0.19; Ni 0.00 -0.07 3.33; Ni 0.00 3.38 -0.12; Ni -3.38 0.02 -0.13; Ni 3.39 0.02 -0.14"}, "path": {"about": "Energies here are r²SCAN's with the quicker settings, over form A, which is the lowest with the final ones. These hops can be repeated without end, and each round advances the guest by 2.0 Å along [1 1 -1] on average.", "forms": {"A": {"energy, eV": 0.0, "form": "The guest lies off the sites, 0.83 Å from the nearest. Empty or shared sites: Si (0.8 Å from the guest), Ni (1.6 Å from the guest). An atom of Si (3.1 Å from the guest) stands on a site of Ni."}, "B": {"energy, eV": 0.13, "form": "The guest lies off the sites, 1.23 Å from the nearest. Empty sites: Ni (1.2 Å from the guest), Ni (1.2 Å from the guest)."}, "C": {"energy, eV": 1.64, "form": "The guest is on a site of Ni, 0.1 Å from its centre. Empty site: Ni (3.6 Å from the guest)."}}, "hops": [{"from": "B", "to": "C", "in which": "an atom of Ni moves 2.38 Å and the guest moves 1.3 Å", "top, eV": 2.2}, {"from": "C", "to": "B", "in which": "an atom of Ni moves 2.38 Å and the guest moves 1.3 Å", "top, eV": 2.2}, {"from": "B", "to": "B", "in which": "an atom of Ni moves 3.04 Å and the guest moves 1.16 Å", "top, eV": 2.12}]}, "notes_on_the_results": {"doubts": ["The host's atoms are arranged otherwise in the lowest pair than round the lone vacancy. The other methods take r²SCAN's choice for each, which may itself make their binding energies differ."]}, "run_times": ["r²SCAN relaxation of the perfect supercell, in our DFT code (108 atoms): 38 s on 16 vCPUs (AMD EPYC).", "r²SCAN single points at the full cutoff, on the fine mesh with a search for lower electronic states, and on the coarse mesh, in our DFT code, 6 runs (107 to 108 atoms): 43 to 80 s each on one H100.", "single points in PBEsol, RPBE, optB86b-vdW, in our DFT code, 4 runs (107 to 108 atoms): 12 to 28 s each on one H100.", "relaxations of a reference crystal or molecule in each functional, in our DFT code, 8 runs (1 to 8 atoms): 6 to 20 s each on 8 vCPUs (AMD EPYC).", "a search for forms and paths with the learned potential PET-MAD-S 1.6, which only proposes structures (107 atoms): 290 s on 8 vCPUs (Intel Xeon).", "a stretch of the search for the lowest path, which is many r²SCAN relaxations and elastic bands, in our DFT code (107 atoms): 143 s on one H100.", "a search for single sites' forms with the learned potential PET-MAD-S 1.6, which only proposes structures, 2 runs (107 to 108 atoms): 85 to 270 s each on 4 vCPUs (AMD EPYC, Intel Xeon).", "r²SCAN relaxations of one site, in our DFT code, 2 runs (107 to 108 atoms): 67 to 102 s each on 8 vCPUs (AMD EPYC, AMD EPYC 9755)."]}